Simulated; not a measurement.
{"formula": "CsNb6I11", "space_group": "P6_322", "property": "band gap", "method": {"name": "HSE06, without phonons or spin–orbit coupling", "program": "dft", "known_error": "In our one test on a magnet of a 4d or 5d metal HSE06's gap was about 2 eV wider than the measured one, and in 44 magnetic insulators of 3d metals it missed by 0.7 eV on average."}, "notes": ["Spin–orbit coupling, which is left out, may narrow this gap.", "In our tests on 207 iodides, it took 0.2 eV off the gap in the median, and up to 0.5.", "An atomic sphere holds only a third to three quarters of a 4d or 5d ion's spin.", "The remaining notes are on the crystal's structure and ground state.", "r²SCAN+rVV10 can choose the wrong magnetic order, or give one to a crystal that really has none."], "caution": "The crystal's structure or ground state is in some doubt; see the notes after the results.", "structure": {"cell": {"a": 11.031, "c": 11.993}, "sites": [["Cs", "2b", 0, 0, 0.25], ["Nb", "12i", 0.1912, 0.5187, 0.348], ["I", "4f", "1/3", "2/3", 0.5476], ["I", "6g", 0.715, 0, 0], ["I", "12i", 0.0221, 0.3651, 0.1589]], "relaxed_in": "r²SCAN+rVV10", "starting_structure": "a measured one from the Crystallography Open Database"}, "values": {"band_gap_eV": 1.24, "gap_type": "direct", "valence_top_at": "M", "conduction_bottom_at": "M", "least_direct_gap_eV": 1.24, "band_gap_with_spin_orbit_eV": null, "sizes_of_the_largest_moments_within_atomic_spheres_μB": {"Nb": 0.6}}, "ground_state": {"method": "r²SCAN+rVV10", "program": "dft", "energy_above_hull_meV_per_atom": 0, "band_gap_eV": 0.66, "band_gap_with_spin_orbit_eV": 0.61, "magnetic_order": "antiferromagnetic"}, "notes_on_the_results": {"notes": ["The conduction bands are as low at Γ, to within 0.01 eV.", "HSE06 with spin–orbit coupling isn't set up here for magnets. The change that the coupling makes in r²SCAN+rVV10 would leave a gap of 1.19 eV, but what it does to this partly filled shell there needn't hold in HSE06.", "The remaining notes are on the crystal's structure and ground state.", "In its magnetic order, a distortion strains the crystal by up to 0.3% and shifts atoms by up to 0.04 Å, which is averaged out in the structure that is given."]}, "run_times": {"this_property": ["HSE06 single point with band energies (36 atoms, 4 k-points, bands at 2 k-points, spin-polarised): 2.4 min on 32 vCPUs (Intel Xeon)."]}}